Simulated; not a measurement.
{"formula": "SrNiIn", "space_group": "C2/m", "property": "orbital make-up of the electronic states", "method": {"name": "r²SCAN, with Löwdin's projections of the states", "program": "our DFT code", "known_error": "In our tests on 61 crystals, our DFT code and VASP agreed within 0.05 eV on a centre and 1 point on a share nine times in ten, but another choice of orbitals often changes a share by 10 to 60% of itself, and typically moves a centre by 0.1 eV, or by 0.3 for an early metal's d and 0.7 for a metal's p."}, "notes": ["Our DFT code projects the states on free atoms' orbitals, made orthogonal by Löwdin's method, and our own script averages over energy, so counts and shares are approximate.", "A shell's centre is the mean energy of the middle 80% of its filled states, over all its element's atoms, and its marks are the means around their 10% and 90% points. Its count includes its share of the bonds, so a formally empty shell has one too.", "Energies are from the Fermi level, and states are counted down to −12 eV, or −17 for In 5s and In 5p. A shell may have gaps between its marks, so its centre is a mean and needn't be a level. Weight in a distant band can pull a mark far out, and the centre too.", "Densities of states are of both spins, and are converged to about 5%, except beside narrow peaks and in dips. Those at the Fermi level are averaged over about 0.1 eV, so beside a steep edge they take in its tail.", "The rest of the states lies in shells that aren't named, such as most elements' outer s, or in no orbital, as between the atoms. Most metals' empty p shells aren't projected on, so their neighbours' counts and shares take in part of that weight.", "The empty d shell of Sr is projected on for the shares, and not for the counts.", "The d shell of Sr is wide enough to take in part of the neighbours' states, so its weight at the Fermi level can be too high.", "These states are calculated without spin–orbit coupling, which would split In 5p."], "structure": {"cell": {"a": 12.744, "b": 4.216, "c": 5.669, "beta": 100.9}, "sites": [["Sr", "4i", 0.1218, 0, 0.3225], ["Ni", "4i", 0.2169, 0, 0.8964], ["In", "4i", 0.4016, 0, 0.1864]], "relaxed_in": "r²SCAN", "starting_structure": "a calculated one from the Alexandria database"}, "values": {"filled_shells": {"Ni 3d": {"electrons_per_atom": 9.0, "centre_eV": -1.53, "lower_mark_eV": -2.4, "upper_mark_eV": -0.7}, "In 5s": {"electrons_per_atom": 1.5, "centre_eV": -5.49, "lower_mark_eV": -7.0, "upper_mark_eV": -2.0}, "In 5p": {"electrons_per_atom": 2.7, "centre_eV": -1.89, "lower_mark_eV": -4.0, "upper_mark_eV": -0.4}}, "states_at_the_fermi_level_per_eV_per_atom": 0.53, "mean_states_per_eV_per_atom_in_ranges_from_the_fermi_level": {"−1.5 to 0 eV": 1.34, "−0.3 to 0 eV": 0.63, "0 to 0.3 eV": 0.44, "0 to 1.5 eV": 0.53}, "shares_at_the_fermi_level_percent": {"Ni 3d": 40, "In 5p": 31, "Sr 4d": 19, "In 5s": 2, "the rest": 8}, "states_at_the_fermi_level_per_eV_per_atom_of_its_element": {"Sr 4d": 0.3, "Ni 3d": 0.63, "In 5s": 0.037, "In 5p": 0.49}}, "ground_state": {"method": "r²SCAN", "program": "our DFT code", "energy_above_hull_meV_per_atom": 44, "magnetic_order": "none"}, "notes_on_the_results": {"notes": ["Within 1.5 eV of the Fermi level the density of states, per eV and atom and averaged over about 0.1 eV, is highest (2.21) at −1.30 eV. It stays above half of that from −2.33 to −0.68 eV, which reaches beyond those 1.5 eV. Within 1.5 eV of the Fermi level it is lowest (0.40) at +0.30 eV."]}, "run_times": {"this_property": ["Our DFT code, r²SCAN single point with density of states, 2 runs (6 atoms, 567 k-points, 3,468-point k-mesh for the density of states): 33 to 43 s each on 16 vCPUs (AMD EPYC).", "Of these, the runs added for the analysis of the shells (methods run: r²SCAN) used 11 vCPU-minutes.", "Of these, the runs added for the analysis of the Fermi level (methods run: r²SCAN) used 8.8 vCPU-minutes.", "A calculation may also rest on runs that weren't added for it."]}}